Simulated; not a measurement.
{"defect": "C in place of Ga", "passivant": "H", "place": "2.9 Å into the In₀.₅Ga₀.₅As from interface 1, the upper cation-terminated (001) face of In₀.₅Ga₀.₅As under Al₂O₃", "stack": "Al₂O₃ on cation-terminated In₀.₅Ga₀.₅As(001)", "series": ["H beside an impurity on one Ga site of In₀.₅Ga₀.₅As (at Ga86) in a stack of Al₂O₃ on cation-terminated In₀.₅Ga₀.₅As(001), by the impurity"], "model": "The clean cell has 262 atoms and is 11.8 × 11.7 Å in the plane. It repeats 19 Å of In₀.₅Ga₀.₅As and 13 Å of amorphous Al₂O₃, with no vacuum. The cell is a periodic stack of 19 Å of In₀.₅Ga₀.₅As(001), at its own r²SCAN lattice in the plane, and 13 Å of amorphous Al₂O₃, of about 3.2 g/cm³. The alloy is ordered, with In and Ga in alternate planes that are normal to the interface. The channel's two faces have 19 In–O, 14 Ga–O and 2 Ga–H bonds. The film has just enough oxygen to close every shell. The learned potentials NEP89 and PET-MAD melted the film and cooled it over about 140 ps, with restraints that kept the faces' chosen bonds, the layers and a small dipole, and kept it from crystallising. It was chosen from several such quenches for a clean gap and a weak field in the channel, in r²SCAN. r²SCAN made and undid 12 defects in it, to let it settle, and relaxed its atoms and its period. A real interface has many local structures, and this is only one model. The disorder of so small a cell leaves a built-in field of about 0.5 V/nm in the film, in HSE06, which shifts its levels with depth.", "method": "Plane-wave PAW DFT in our DFT code, with waves that fade out about a cutoff of 510 eV and end at 561, the one k-point (¼, ¼, ¼) and 0.01 eV of Gaussian smearing. The meta-GGA r²SCAN and the screened hybrid HSE06 each relaxed all the atoms, at a fixed lattice. The learned potential PET-MAD, which knows no charge, relaxed 46 starts of the bare defect and 88 with the passivant, and proposed their forms. Rough neutral single points, and then the relaxed states' orbitals, suggested which charges could be stable with the Fermi level between about -0.2 and 1.2 eV on HSE06's scale below. No charge past ±4 was tried, nor past ±2 in a cell that differs from the clean one only by an O atom or an added H. r²SCAN relaxed the likeliest forms, and any that were built by rule, with the charge +3, +2, +1, 0, −1, −2 or −3 when bare and +2, +1, 0, −1 or −2 with the passivant. In each charge that the bare defect or the passivated one held, it also relaxed any new form among the lowest two that another learned potential found from those forms and 32 or more distortions. For the bare and the passivated defect that search had two rounds, whose starts and forms are counted together, repeats included. The second had more and other distortions, and handed up to twice as many forms to r²SCAN. Since the first binding energies suggested that the two cells had settled differently, each was then also started from the other's stable states, with the passivant taken out or put in as ions. HSE06 relaxed the lowest of them, and further starts. Each charge's lowest state was then solved again with a free spin and a search for lower electronic states. A charge counts only if it stays at the defect, and its periodic images are removed by this study's own solution of Komsa and Pasquarello's model for layered dielectrics. The single points are only of the charges that HSE06 holds. So small a cell can't show a shallow level. A layer's band edges are calculated apart, in the same functional on a k-mesh, and lined up by the potential at its inner atoms. They are the bulk material's, and lack a thin layer's confinement, though a monolayer's are those of the lone sheet. A crystal's have r²SCAN's shift from spin–orbit coupling, which nothing else has, and a glass's lie in the tails of its bands. No energy has vibrations or temperature.", "known_errors": "Against 10 measured activation energies of H₂'s reaction with dangling bonds and of the H's loss, with zero-point terms, HSE06 was 0.35 eV off on average (16% of their size). That missed our marks, but beat predicting no change between like cases. The others' mean misses were: HISS 0.36 eV (17%), r²SCAN 0.39 eV (18%). At the Si and Ge of a channel, its barriers counted from H₂ in the gas were on average 0.33 eV too low (21%), and its energies to free an H atom 0.48 eV too high (18%). Some of the measured barriers count from H₂ dissolved in the oxide, which could move that first error by 0.1 eV (6%) either way. Those are all in Si, SiGe, SiC or SiO₂, and no other material's, passivant's or step's energy was checked. r²SCAN's anharmonic X–H stretches were on average 2.6% from 12 measured ones, some of them on free surfaces. That failed our check, as it did no better between like cases than predicting no change. Against 10 measured levels of dangling bonds at Si and SiC under SiO₂, HSE06 was 0.58 eV off on average (28% of the gap). That failed our check, as it did no better between like cases than predicting no change. On Si its +1/0 levels were on average 0.31 eV too low (28%), and its 0/−1 levels 0.13 eV too high (12%). On SiC those of a C adatom over a second-layer C, which may not be the measured centre, were 2.01 eV too high (62%). Against 46 measured levels of main-group defects in bulk crystals, placed in the middle of such stacks' channels, HSE06 gave a value for 43, and was 0.13 eV off on average (7% of the gap). That missed our marks, but beat predicting no change between like cases. Against 24 measured levels of transition metals placed likewise, HSE06 was 0.18 eV off on average (13% of the gap). That passed our check. Against 9 measured levels in insulators, which are less surely assigned, HSE06 gave a value for 7, and was 0.54 eV off on average (8% of the insulator's calculated gap), mostly too low. That missed our marks, but beat predicting no change between like cases. Against 36 measured valence offsets at insulators, HSE06 was 0.73 eV off on average (36% of their size), mostly too low. That missed our marks, but beat predicting no change between like cases. HSE06's isotropic hyperfine couplings were a median of 22% from 9 measured ones. That missed our marks, but beat predicting no change between like cases. This stack's HSE06 barrier for holes from In₀.₅Ga₀.₅As into amorphous Al₂O₃, as a mean over its interfaces, is 0.50 eV (19%) under one laboratory's measurement. This stack's HSE06 barrier for electrons from the valence edge of In₀.₅Ga₀.₅As into amorphous Al₂O₃, as a mean over its interfaces, is 0.08 eV (2%) under the median of 2 laboratories' measurements. A 4×4 k-mesh moved r²SCAN's formation energies of seven defects by up to 0.03 eV (about 1%) in a stack on Si that is 12 Å wide, and a Si vacancy's by 0.18 eV (about 5%) in one of 11 Å. The search for forms had one round unless the method says two, and it can miss a lower one, above all in a glass. After one round, a harder search put some charge over 0.1 eV lower in r²SCAN in 18 of 70 random defects, by 0.55 eV on average (19% of those formation energies) and up to 1.3. After two, a third round did so in 8 of 50 others, by 0.47 eV on average (23% of those formation energies) and up to 1.0. A state with fewer than two unpaired electrons had our DFT code's light search for lower electronic states, and its standard one lowered none of 180 such states. In 139 defects, VASP's r²SCAN levels on the same structures differed by 0.02 eV on average (0.8% of the first layer's HSE06 gap). In 73 cases drawn at random, a wider search from another seed found a passivated form over 0.1 eV lower in r²SCAN for 21, by up to 3.44 eV (74% of its binding energy). In 69 cases, VASP's r²SCAN binding energy on the same structures differed by 0.03 eV on average (0.5%).", "notes": ["The lone interstitial: In HSE06's charge +1 it brings the new bond As58–H263.", "At a level outside the gap of In₀.₅Ga₀.₅As, one of the two charges would in time give its carrier to those bands. It stays at the defect here, since this thin cell's gap is wider or its own atoms hold it.", "Bare: In HSE06 these atoms have left their sites in the clean stack, by up to 1.6 Å: in charge +1, As94; in charge 0 and −1, C263. The energies and levels of such a charge include that rearrangement.", "Bare: In HSE06's charge +1 the stack has rebonded well beyond the defect, and an atom over 5 Å away has moved by over 1 Å. Its energy and levels include that rearrangement.", "Bare: In HSE06's charge +2, 0 and −1 one of the stack's own H atoms has left its bond (Ga102–H114), which makes another defect. Its energy and levels include that reaction.", "With the passivant: In HSE06 these atoms have left their sites in the clean stack, by up to 1.5 Å: in charge 0, −1 and −2, C263. The energies and levels of such a charge include that rearrangement.", "With the passivant: In HSE06's charge +2 and 0 one of the stack's own H atoms has left its bond (Ga102–H114), which makes another defect. Its energy and levels include that reaction."], "conventions": "Edges, levels and orbitals count from each functional's own valence edge of In₀.₅Ga₀.₅As, where that layer comes nearest to the bare defect, though a lone interstitial inside that layer counts from the edge at its own place. A built-in field makes that edge vary with depth, which moves any energy that changes the charge. A binding energy is what it takes to remove the passivant, and a reaction energy is negative where passivation gives energy off. An energy at an edge or at mid-gap has the Fermi level there in In₀.₅Ga₀.₅As, and each defect in its lowest held charge. Atoms keep their numbers in the clean stack, added ones follow those, and z runs across the layers. Each near atom is at its periodic image nearest the defect, so a bond may cross the cell's edge. An IAO charge is an atom's charge in our DFT code's intrinsic atomic orbitals.", "band_edges_eV": {"HSE06": {"In₀.₅Ga₀.₅As": {"valence": 0.0, "conduction": 0.52}, "amorphous Al₂O₃": {"valence": -2.38, "conduction": 3.06}}, "HISS": {"In₀.₅Ga₀.₅As": {"valence": 0.0, "conduction": 0.84}, "amorphous Al₂O₃": {"valence": -2.89, "conduction": 3.62}}, "TASK": {"In₀.₅Ga₀.₅As": {"valence": 0.0, "conduction": 0.83}, "amorphous Al₂O₃": {"valence": -1.91, "conduction": 4.2}}, "r²SCAN": {"In₀.₅Ga₀.₅As": {"valence": 0.0, "conduction": 0.19}, "amorphous Al₂O₃": {"valence": -1.76, "conduction": 2.62}}, "G₀W₀ from HSE06, in the bulk crystal, on HSE06's scale, with no like correction to the defect's levels": {"known_error": "G₀W₀'s edges aren't shown to be better than the hybrids'. It has no vertex terms or vibrations, its gap of Si is 1.41 eV, or 26% over the 1.12 measured at room temperature, and a start from r²SCAN made seven crystals' gaps 6 to 15% narrower.", "In₀.₅Ga₀.₅As": {"valence": -0.53, "conduction": 0.14}}}, "binding_energy_eV": {"against a free H atom": {"with both in charge +2": {"HSE06": 3.57, "HISS": 3.67, "r²SCAN": 3.47}, "with both in charge 0": {"HSE06": 3.94, "HISS": 4.0, "r²SCAN": 3.87}, "with both in charge −1": {"HSE06": 2.88, "HISS": 2.95, "r²SCAN": 2.92}, "at the valence edge": {"HSE06": 3.31, "HISS": 3.61, "r²SCAN": 3.34}, "at mid-gap": {"HSE06": 3.29, "HISS": 3.56, "r²SCAN": 3.43}, "at the conduction edge": {"HSE06": 3.55, "HISS": 3.98, "r²SCAN": 3.53}}, "against interstitial H, as found at one place 7.3 Å into the In₀.₅Ga₀.₅As": {"at the valence edge, where HSE06 gives that the charge +1": {"HSE06": 1.7, "r²SCAN": 1.84}, "at mid-gap, where HSE06 gives that the charge +1": {"HSE06": 1.94, "r²SCAN": 2.03}, "at the conduction edge, where HSE06 gives that the charge +1": {"HSE06": 2.46, "r²SCAN": 2.22}}}, "reaction_energy_at_mid-gap_eV": {"exchanging atoms with H₂ molecules": {"HSE06": -1.02, "HISS": -1.3, "r²SCAN": -1.1}}, "effect on the gap of In₀.₅Ga₀.₅As": {"bare, it has the charge +1 across the gap, as a fixed charge or an ionised donor; with the passivant, it has a deep level in the gap": ["HSE06", "HISS"], "bare, it has a deep level in the gap; with the passivant, it is neutral across the gap": ["TASK"], "bare, it has the charge +1 across the gap, as a fixed charge or an ionised donor; with the passivant, it is neutral across the gap": ["r²SCAN"]}, "lowest_held_charges_as_the_Fermi_level_rises_through_that_gap": {"bare": {"HSE06": ["+1"], "HISS": ["+1"], "TASK": ["+1", "0"], "r²SCAN": ["+1"]}, "passivated": {"HSE06": ["+2", "0"], "HISS": ["+2", "0"], "TASK": ["0"], "r²SCAN": ["0"]}}, "charge_transition_levels_eV": {"bare": {"+2/+1": {"HSE06": -0.27, "HISS": -0.06, "TASK": -0.16, "r²SCAN": -0.33}, "+1/0, which are never the lowest together in HSE06": {"HSE06": 0.91, "HISS": 0.86, "TASK": 0.41, "r²SCAN": 0.54}, "+1/−1": {"HSE06": 0.9, "HISS": 1.01, "TASK": 0.65, "r²SCAN": 0.61}, "0/−1, which are never the lowest together in HSE06": {"HSE06": 0.89, "HISS": 1.15, "TASK": 0.88, "r²SCAN": 0.69}}, "passivated": {"+2/+1, which are never the lowest together in HSE06": {"HSE06": 0.71, "HISS": 0.75, "TASK": 0.49, "r²SCAN": 0.43}, "+2/0": {"HSE06": 0.14, "HISS": 0.24, "TASK": -0.12, "r²SCAN": -0.1}, "+1/0, which are never the lowest together in HSE06": {"HSE06": -0.44, "HISS": -0.28, "TASK": -0.72, "r²SCAN": -0.63}, "0/−1, which are never the lowest together in HSE06": {"HSE06": 1.95, "HISS": 2.2, "TASK": 2.13, "r²SCAN": 1.64}, "0/−2": {"HSE06": 1.32, "HISS": 1.51, "TASK": 1.42, "r²SCAN": 1.07}, "−1/−2, which are never the lowest together in HSE06": {"HSE06": 0.68, "HISS": 0.82, "TASK": 0.7, "r²SCAN": 0.5}}}, "agreement_of_the_functionals": {"spread_of_the_binding_energy_at_mid-gap": "0.27 eV, or 8% of HSE06's binding energy", "all_give_the_reaction_with_the_elements_one_sign": true}, "bare_at_mid-gap_in_HSE06": [{"charge": "+1", "net_spin_moment_mu_B": 0, "atoms": [{"atom": "C263", "bonds_angstrom": {"As94": 1.968, "As95": 2.038, "As77": 2.042, "Ga102": 2.142}, "bond_angles_degrees": [94.1, 102.6, 105.4, 116.4, 116.6, 118.5], "iao_charge": -0.64}, {"atom": "As94", "bonds_angstrom": {"C263": 1.968, "As80": 2.508, "In81": 2.853}, "bond_angles_degrees": [105.2, 106.2, 108.0], "iao_charge": 0.19, "iao_charge_in_the_clean_stack": -0.22}, {"atom": "In97", "bonds_angstrom": {"O109": 2.04, "O107": 2.103, "O112": 2.231, "As91": 2.604}, "bond_angles_degrees": [79.7, 96.2, 107.2, 115.3, 122.7, 137.8], "iao_charge": 1.04, "iao_charge_in_the_clean_stack": 0.81}, {"atom": "Ga102", "bonds_angstrom": {"H114": 1.579, "O108": 1.883, "C263": 2.142, "As93": 2.651}, "bond_angles_degrees": [104.1, 105.5, 109.5, 110.8, 111.9, 114.6], "iao_charge": 0.52, "iao_charge_in_the_clean_stack": 0.43}, {"atom": "In99", "bonds_angstrom": {"O105": 2.118, "O111": 2.152, "As89": 2.554, "As96": 2.843}, "bond_angles_degrees": [84.1, 99.9, 109.9, 112.8, 117.4, 133.7], "iao_charge": 0.86, "iao_charge_in_the_clean_stack": 0.95}, {"atom": "O184", "bonds_angstrom": {"Al202": 1.723, "Al143": 1.807, "Al207": 1.849}, "bond_angles_degrees": [88.2, 130.8, 131.7], "iao_charge": -0.91, "iao_charge_in_the_clean_stack": -0.9}, {"atom": "O112", "bonds_angstrom": {"Al180": 1.793, "Ga100": 1.923, "In97": 2.231}, "bond_angles_degrees": [105.0, 112.7, 135.7], "iao_charge": -0.83, "iao_charge_in_the_clean_stack": -0.86}, {"atom": "Al143", "bonds_angstrom": {"O105": 1.728, "O162": 1.736, "O238": 1.774, "O184": 1.807}, "bond_angles_degrees": [85.2, 94.6, 109.4, 111.3, 116.6, 130.5], "iao_charge": 1.31, "iao_charge_in_the_clean_stack": 1.33}], "new_bonds_angstrom": {"As77–C263": 2.04, "As80–As94": 2.51, "As94–C263": 1.97, "As95–C263": 2.04, "In97–O112": 2.23, "Ga102–C263": 2.14, "Al143–O184": 1.81}, "broken_bonds_angstrom": {"As94–In97": 4.2, "As94–Ga102": 3.01, "In99–O184": 3.01, "O112–Al143": 2.7}, "largest_move_of_a_host_atom_angstrom": {"within 5 Å": 2.05, "beyond": 1.16}, "included_correction_for_periodic_images_eV": 0.03}], "passivated_in_HSE06": [{"charge": "+2", "net_spin_moment_mu_B": 0, "atoms": [{"atom": "C263", "bonds_angstrom": {"H264": 1.092, "As95": 2.026, "As80": 2.038, "As77": 2.061}, "bond_angles_degrees": [102.3, 103.0, 103.4, 110.0, 116.8, 118.7], "iao_charge": -0.56}, {"atom": "H264", "bonds_angstrom": {"C263": 1.092}, "iao_charge": 0.18}, {"atom": "As94", "bonds_angstrom": {"H114": 1.522, "Ga102": 2.399, "In81": 2.674}, "bond_angles_degrees": [81.2, 89.3, 113.0], "iao_charge": -0.14, "iao_charge_in_the_clean_stack": -0.22}, {"atom": "In97", "bonds_angstrom": {"O109": 2.038, "O107": 2.117, "O112": 2.295, "As91": 2.617}, "bond_angles_degrees": [78.2, 98.8, 104.6, 114.8, 117.6, 138.9], "iao_charge": 0.98, "iao_charge_in_the_clean_stack": 0.81}, {"atom": "As95", "bonds_angstrom": {"C263": 2.026, "Ga104": 2.488, "In87": 2.658}, "bond_angles_degrees": [94.0, 108.3, 117.5], "iao_charge": 0.0, "iao_charge_in_the_clean_stack": -0.19}, {"atom": "In101", "bonds_angstrom": {"O108": 2.143, "O113": 2.154, "O235": 2.23, "As90": 2.642}, "bond_angles_degrees": [73.1, 88.6, 110.1, 115.6, 120.3, 129.4], "iao_charge": 0.99, "iao_charge_in_the_clean_stack": 0.93}, {"atom": "In99", "bonds_angstrom": {"O105": 2.101, "O111": 2.141, "As89": 2.543, "As96": 2.85}, "bond_angles_degrees": [84.6, 100.9, 111.6, 113.8, 115.1, 130.8], "iao_charge": 0.86, "iao_charge_in_the_clean_stack": 0.95}, {"atom": "O184", "bonds_angstrom": {"Al202": 1.725, "Al143": 1.805, "Al207": 1.854}, "bond_angles_degrees": [87.8, 129.9, 132.7], "iao_charge": -0.91, "iao_charge_in_the_clean_stack": -0.9}], "new_bonds_angstrom": {"As77–C263": 2.06, "As80–C263": 2.04, "As94–H114": 1.52, "As95–C263": 2.03, "In97–O112": 2.3, "Al143–O184": 1.81, "C263–H264": 1.09}, "broken_bonds_angstrom": {"As94–In97": 3.12, "As95–In101": 3.21, "In99–O184": 2.99, "Ga102–H114": 2.64, "O112–Al143": 2.74}, "largest_move_of_a_host_atom_angstrom": {"within 5 Å": 1.94, "beyond": 0.73}, "included_correction_for_periodic_images_eV": 0.13}, {"charge": "+1", "net_spin_moment_mu_B": 1, "atoms": [{"atom": "C263", "bonds_angstrom": {"H264": 1.097, "As95": 2.022, "As80": 2.023, "As94": 2.05}, "bond_angles_degrees": [101.2, 103.8, 104.3, 106.9, 117.8, 120.2], "iao_charge": -0.55}, {"atom": "H264", "bonds_angstrom": {"C263": 1.097}, "iao_charge": 0.17}, {"atom": "As77", "bonds_angstrom": {"Ga70": 2.443, "In69": 2.603, "In85": 2.609}, "bond_angles_degrees": [112.8, 116.5, 120.9], "iao_charge": -0.11, "iao_charge_in_the_clean_stack": -0.17}, {"atom": "As95", "bonds_angstrom": {"C263": 2.022, "Ga104": 2.427, "In87": 2.684}, "bond_angles_degrees": [94.6, 107.4, 117.1], "iao_charge": 0.03, "iao_charge_in_the_clean_stack": -0.19}, {"atom": "In101", "bonds_angstrom": {"O108": 2.126, "O113": 2.182, "O235": 2.281, "As90": 2.691}, "bond_angles_degrees": [71.0, 86.1, 109.4, 117.1, 121.0, 129.6], "iao_charge": 0.98, "iao_charge_in_the_clean_stack": 0.93}], "new_bonds_angstrom": {"As80–C263": 2.02, "As94–C263": 2.05, "As95–C263": 2.02, "C263–H264": 1.1}, "broken_bonds_angstrom": {"As95–In101": 3.1}, "largest_move_of_a_host_atom_angstrom": {"within 5 Å": 0.6, "beyond": 0.1}, "hirshfeld_spins": {"As77": 0.6}, "hyperfine_couplings_MHz": [{"atom": "As77", "isotope": "As-75", "isotropic": 62.5, "principal_values": [-153.9, -151.9, 493.3]}, {"atom": "C263", "isotope": "C-13", "isotropic": 49.2, "principal_values": [44.1, 44.2, 59.2]}, {"atom": "As61", "isotope": "As-75", "isotropic": 28.0, "principal_values": [12.2, 13.5, 58.4]}, {"atom": "As74", "isotope": "As-75", "isotropic": 29.2, "principal_values": [14.8, 16.1, 56.7]}], "localised_orbitals": [{"eV": 0.34, "spin": "down", "filling": 0.0, "share_on_the_near_atoms": 0.71, "largest_shares": {"As77": 0.45, "H264": 0.11}}], "included_correction_for_periodic_images_eV": 0.05}, {"charge": "0", "net_spin_moment_mu_B": 0, "atoms": [{"atom": "C263", "bonds_angstrom": {"H264": 1.093, "As95": 2.009, "As77": 2.028, "Ga102": 2.065}, "bond_angles_degrees": [102.9, 102.9, 103.0, 105.5, 118.1, 121.6], "iao_charge": -0.67}, {"atom": "H264", "bonds_angstrom": {"C263": 1.093}, "iao_charge": 0.19}, {"atom": "In99", "bonds_angstrom": {"O105": 2.068, "O111": 2.16, "As89": 2.578, "As96": 2.817}, "bond_angles_degrees": [87.5, 96.5, 106.6, 109.3, 116.4, 138.3], "iao_charge": 0.87, "iao_charge_in_the_clean_stack": 0.95}, {"atom": "O184", "bonds_angstrom": {"Al202": 1.721, "Al207": 1.821, "Al143": 2.016}, "bond_angles_degrees": [87.1, 126.2, 135.9], "iao_charge": -0.9, "iao_charge_in_the_clean_stack": -0.9}, {"atom": "Ga102", "bonds_angstrom": {"O108": 1.891, "C263": 2.065, "As94": 2.414, "As93": 2.632}, "bond_angles_degrees": [98.9, 107.6, 108.5, 110.0, 114.5, 115.8], "iao_charge": 0.54, "iao_charge_in_the_clean_stack": 0.43}, {"atom": "H114", "bonds_angstrom": {"As94": 1.505}, "iao_charge": 0.01, "iao_charge_in_the_clean_stack": -0.12}], "new_bonds_angstrom": {"As77–C263": 2.03, "As94–H114": 1.51, "As95–C263": 2.01, "Ga102–C263": 2.06, "Al143–O184": 2.02, "C263–H264": 1.09}, "broken_bonds_angstrom": {"In99–O184": 2.79, "Ga102–H114": 3.08}, "largest_move_of_a_host_atom_angstrom": {"within 5 Å": 1.76, "beyond": 0.38}, "included_correction_for_periodic_images_eV": 0.0, "near_atoms_angstrom": {"C263": [-0.51, 0.14, 0.13], "H264": [0.51, -0.14, -0.13], "As95": [-1.28, -1.56, 0.87], "As77": [-1.21, 0.97, -1.58], "Ga102": [-0.23, 1.38, 1.77], "As80": [1.47, -1.93, -1.8], "As94": [2.18, 1.41, 1.8], "O108": [-0.89, 0.68, 3.4], "Ga104": [0.14, -3.23, 2.07], "In85": [-2.85, 2.61, -0.39], "Ga70": [0.32, 2.32, -3.18], "In101": [-2.71, -0.41, 2.89], "As93": [-1.06, 3.79, 1.13], "In81": [3.35, 2.49, -0.32], "In69": [-2.61, -0.52, -3.29], "In87": [-2.67, -3.3, -0.56], "As90": [-4.18, 0.75, 0.91], "H114": [2.43, 2.57, 2.73], "In65": [3.19, -0.66, -3.27], "In83": [3.04, -3.46, -0.46], "As96": [1.7, -5.02, 1.25], "As89": [5.12, 3.96, 0.97], "In99": [3.75, 5.37, 2.63], "O111": [3.94, 4.03, 4.31], "O105": [4.72, -4.55, 2.8], "Al143": [4.39, -3.75, 4.31], "Al207": [2.35, -3.99, 5.98], "O184": [3.37, -5.26, 5.17], "Al202": [3.76, 4.93, 5.81]}}, {"charge": "−1", "net_spin_moment_mu_B": 1, "atoms": [{"atom": "C263", "bonds_angstrom": {"H264": 1.093, "As94": 1.945, "Ga102": 2.001, "As95": 2.001}, "bond_angles_degrees": [102.5, 103.9, 104.4, 111.7, 115.2, 118.5], "iao_charge": -0.7}, {"atom": "H264", "bonds_angstrom": {"C263": 1.093}, "iao_charge": 0.18}, {"atom": "As94", "bonds_angstrom": {"C263": 1.945, "In81": 2.784, "In97": 2.806}, "bond_angles_degrees": [93.1, 110.8, 120.6], "iao_charge": 0.13, "iao_charge_in_the_clean_stack": -0.22}, {"atom": "Ga102", "bonds_angstrom": {"H114": 1.558, "O108": 1.862, "C263": 2.001, "As93": 2.747}, "bond_angles_degrees": [99.5, 102.0, 104.1, 110.2, 119.1, 123.1], "iao_charge": 0.55, "iao_charge_in_the_clean_stack": 0.43}, {"atom": "In99", "bonds_angstrom": {"O105": 2.077, "O111": 2.153, "As89": 2.576, "As96": 2.798}, "bond_angles_degrees": [85.4, 98.7, 107.5, 111.6, 116.8, 136.3], "iao_charge": 0.87, "iao_charge_in_the_clean_stack": 0.95}, {"atom": "O184", "bonds_angstrom": {"Al202": 1.716, "Al207": 1.808, "Al143": 2.067}, "bond_angles_degrees": [87.5, 126.4, 135.0], "iao_charge": -0.91, "iao_charge_in_the_clean_stack": -0.9}], "new_bonds_angstrom": {"As94–C263": 1.94, "As95–C263": 2.0, "Ga102–C263": 2.0, "Al143–O184": 2.07, "C263–H264": 1.09}, "broken_bonds_angstrom": {"As94–Ga102": 3.08, "In99–O184": 2.86}, "largest_move_of_a_host_atom_angstrom": {"within 5 Å": 1.22, "beyond": 0.38}, "hirshfeld_spins": {"As80": 0.21, "As94": 0.21, "In97": 0.09, "Ga72": 0.08}, "hyperfine_couplings_MHz": [{"atom": "In97", "isotope": "In-115", "isotropic": 833.7, "principal_values": [806.9, 807.9, 886.3]}, {"atom": "As80", "isotope": "As-75", "isotropic": 685.5, "principal_values": [619.3, 632.3, 804.8]}, {"atom": "As94", "isotope": "As-75", "isotropic": 539.9, "principal_values": [464.2, 475.8, 679.6]}, {"atom": "Ga72", "isotope": "Ga-69", "isotropic": 342.5, "principal_values": [318.8, 322.7, 386.1]}], "localised_orbitals": [{"eV": 0.31, "spin": "up", "filling": 1.0, "share_on_the_near_atoms": 0.6, "largest_shares": {"As80": 0.16, "As94": 0.15, "As77": 0.08, "In97": 0.06}}, {"eV": 0.98, "spin": "down", "filling": 0.0, "share_on_the_near_atoms": 0.57, "largest_shares": {"As94": 0.17, "As80": 0.17, "Ga72": 0.08, "In97": 0.08}}], "included_correction_for_periodic_images_eV": 0.02}, {"charge": "−2", "net_spin_moment_mu_B": 0, "atoms": [{"atom": "C263", "bonds_angstrom": {"H264": 1.091, "As94": 1.966, "Ga102": 1.983, "As95": 2.017}, "bond_angles_degrees": [102.3, 103.5, 104.0, 112.7, 115.3, 118.1], "iao_charge": -0.7}, {"atom": "H264", "bonds_angstrom": {"C263": 1.091}, "iao_charge": 0.18}, {"atom": "As94", "bonds_angstrom": {"C263": 1.966, "In97": 2.628, "In81": 2.74}, "bond_angles_degrees": [93.0, 110.2, 117.4], "iao_charge": 0.06, "iao_charge_in_the_clean_stack": -0.22}, {"atom": "Ga102", "bonds_angstrom": {"H114": 1.554, "O108": 1.872, "C263": 1.983, "As93": 2.761}, "bond_angles_degrees": [98.1, 102.2, 103.1, 108.3, 120.1, 126.6], "iao_charge": 0.54, "iao_charge_in_the_clean_stack": 0.43}], "new_bonds_angstrom": {"As94–C263": 1.97, "As95–C263": 2.02, "Ga102–C263": 1.98, "C263–H264": 1.09}, "broken_bonds_angstrom": {"As94–Ga102": 3.11}, "largest_move_of_a_host_atom_angstrom": {"within 5 Å": 1.14, "beyond": 0.19}, "localised_orbitals": [{"eV": 0.5, "spin": "both", "filling": 1.0, "share_on_the_near_atoms": 0.6, "largest_shares": {"As80": 0.17, "As77": 0.14, "As94": 0.09, "Ga72": 0.05}}], "included_correction_for_periodic_images_eV": 0.13}], "hydrogen's_vibrations_in_r²SCAN": {"charge": "0", "stretches_with_only_that_bond's_atoms_moving_per_cm": [{"bond": "C263–H264", "length_angstrom": 1.094, "with_H": {"harmonic": 3015, "anharmonic_fundamental": 2871}, "with_D": {"harmonic": 2214, "anharmonic_fundamental": 2136}}], "harmonic_modes_of_its_H_with_all_other_atoms_held_per_cm": [912, 1046, 2904], "their_zero_point_energy_eV": {"H": 0.301, "D": 0.213}}, "higher_forms_with_the_passivant": {"charge +2": {"r²SCAN": [{"eV_higher": 0.2, "net_spin_moment_mu_B": 0, "new_bonds_angstrom": {"As77–C263": 2.01, "As80–As94": 2.5, "As94–As95": 2.41, "As94–C263": 1.93, "In97–O112": 2.22, "Ga102–C263": 2.15, "Al143–O184": 1.82, "C263–H264": 1.1}, "broken_bonds_angstrom": {"In81–As94": 4.64, "As94–In97": 4.68, "As94–Ga102": 3.13, "In99–O184": 2.9, "O112–Al143": 2.67}}, {"eV_higher": 0.43, "net_spin_moment_mu_B": 0, "new_bonds_angstrom": {"As77–C263": 2.04, "As80–C263": 2.07, "As94–As95": 2.41, "As94–C263": 1.97, "In97–O112": 2.23, "Al143–O184": 1.82, "C263–H264": 1.1}, "broken_bonds_angstrom": {"In81–As94": 4.54, "As94–In97": 4.52, "In99–O184": 2.91, "O112–Al143": 2.64}}, {"eV_higher": 0.85, "net_spin_moment_mu_B": 0, "new_bonds_angstrom": {"As77–C263": 2.04, "As80–C263": 2.05, "As94–As95": 2.41, "As94–C263": 2.0, "In97–O112": 2.22, "Al143–O184": 1.82, "C263–H264": 1.09}, "broken_bonds_angstrom": {"In81–As94": 4.63, "As94–In97": 4.67, "In99–O184": 2.92, "O112–Al143": 2.63}}, {"eV_higher": 0.95, "net_spin_moment_mu_B": 0, "new_bonds_angstrom": {"As77–C263": 2.06, "As80–As94": 2.51, "As94–C263": 1.98, "As95–C263": 2.05, "In97–O112": 2.24, "Ga102–C263": 2.09, "O108–H264": 0.98, "Al143–O184": 1.81}, "broken_bonds_angstrom": {"As94–In97": 4.18, "As94–Ga102": 3.0, "In99–O184": 2.99, "O112–Al143": 2.65}}, {"eV_higher": 1.09, "net_spin_moment_mu_B": 0, "new_bonds_angstrom": {"As77–C263": 2.1, "As80–C263": 2.08, "As94–C263": 2.06, "As94–H264": 1.51, "As95–C263": 2.05, "In97–O112": 2.22, "Al143–O184": 1.81}, "broken_bonds_angstrom": {"As94–In97": 4.48, "As95–In101": 3.1, "In99–O184": 2.96, "O112–Al143": 2.73}}]}, "charge +1": {"HSE06": [{"eV_higher": 0.08, "net_spin_moment_mu_B": 1, "new_bonds_angstrom": {"As77–C263": 2.03, "As80–C263": 2.06, "As94–As95": 2.44, "As94–C263": 1.97, "In97–O112": 2.23, "Al143–O184": 1.81, "C263–H264": 1.09}, "broken_bonds_angstrom": {"In81–As94": 3.8, "As94–In97": 4.47, "In99–O184": 3.01, "O112–Al143": 2.71}}, {"eV_higher": 0.18, "net_spin_moment_mu_B": 1, "new_bonds_angstrom": {"As77–C263": 2.07, "As80–C263": 2.03, "As94–H114": 1.52, "As95–C263": 2.04, "In97–O112": 2.28, "Al143–O184": 1.83, "C263–H264": 1.09}, "broken_bonds_angstrom": {"As94–In97": 3.12, "As95–In101": 3.11, "In99–O184": 2.98, "Ga102–H114": 2.65, "O112–Al143": 2.59}}], "r²SCAN": [{"eV_higher": 0.11, "net_spin_moment_mu_B": 1, "new_bonds_angstrom": {"As77–C263": 2.04, "As80–C263": 2.08, "As94–As95": 2.46, "As94–C263": 1.97, "In97–O112": 2.24, "Al143–O184": 1.82, "C263–H264": 1.09}, "broken_bonds_angstrom": {"In81–As94": 3.75, "As94–In97": 4.45, "In99–O184": 3.0, "O112–Al143": 2.66}}, {"eV_higher": 0.18, "net_spin_moment_mu_B": 1, "new_bonds_angstrom": {"As77–C263": 2.07, "As80–C263": 2.05, "As95–C263": 2.04, "C263–H264": 1.1}, "broken_bonds_angstrom": {"As95–In101": 3.12}}, {"eV_higher": 0.65, "net_spin_moment_mu_B": 1, "new_bonds_angstrom": {"As77–H264": 1.53, "As80–C263": 1.97, "As94–C263": 1.98, "As95–C263": 1.97}, "broken_bonds_angstrom": {"As95–In101": 3.14}}, {"eV_higher": 1.66, "net_spin_moment_mu_B": 1, "new_bonds_angstrom": {"As77–C263": 1.94, "As77–H264": 1.55, "As80–C263": 1.96, "As95–C263": 1.94}, "broken_bonds_angstrom": {"Ga70–As77": 3.52, "As95–In101": 3.13}}, {"eV_higher": 2.46, "net_spin_moment_mu_B": 1, "new_bonds_angstrom": {"In65–H264": 2.01, "As77–C263": 2.11, "As80–C263": 2.08, "As94–C263": 2.09, "As95–C263": 2.05}}]}, "charge 0": {"r²SCAN": [{"eV_higher": 0.45, "net_spin_moment_mu_B": 0, "new_bonds_angstrom": {"As80–C263": 2.02, "As94–C263": 2.05, "As95–C263": 2.03, "C263–H264": 1.1}}, {"eV_higher": 0.63, "net_spin_moment_mu_B": 0, "new_bonds_angstrom": {"As77–C263": 2.04, "As80–C263": 2.08, "As94–C263": 2.02, "In97–O112": 2.24, "Al143–O184": 1.82, "C263–H264": 1.09}, "broken_bonds_angstrom": {"As94–In97": 4.06, "In99–O184": 3.01, "O112–Al143": 2.65}}, {"eV_higher": 0.83, "net_spin_moment_mu_B": 0, "new_bonds_angstrom": {"As80–As94": 2.56, "As94–C263": 1.93, "As95–C263": 1.99, "In97–O112": 2.25, "Ga102–C263": 2.02, "Al143–O184": 1.83, "C263–H264": 1.1}, "broken_bonds_angstrom": {"As94–In97": 3.91, "As94–Ga102": 3.07, "In99–O184": 3.05, "O112–Al143": 2.61}}, {"eV_higher": 0.94, "net_spin_moment_mu_B": 0, "new_bonds_angstrom": {"As77–C263": 2.07, "As80–C263": 2.07, "As94–C263": 2.05, "C263–H264": 1.09}}]}, "charge −1": {"r²SCAN": [{"eV_higher": 0.08, "net_spin_moment_mu_B": 1, "new_bonds_angstrom": {"As80–C263": 1.89, "As95–C263": 1.91, "C263–H264": 1.08}, "broken_bonds_angstrom": {"As95–In101": 3.33}}, {"eV_higher": 0.15, "net_spin_moment_mu_B": 1, "new_bonds_angstrom": {"As94–C263": 1.93, "As95–C263": 1.93, "Al143–O184": 2.04, "C263–H264": 1.09}, "broken_bonds_angstrom": {"In99–O184": 2.86}}]}, "charge −2": {"r²SCAN": [{"eV_higher": 0.38, "net_spin_moment_mu_B": 0, "new_bonds_angstrom": {"As77–C263": 2.07, "As80–C263": 2.03, "As95–C263": 2.06, "C263–H264": 1.09}, "broken_bonds_angstrom": {"In101–O235": 2.77}}, {"eV_higher": 0.41, "net_spin_moment_mu_B": 0, "new_bonds_angstrom": {"As80–C263": 1.99, "As94–C263": 2.07, "As95–C263": 2.01, "Al143–O184": 2.05, "C263–H264": 1.1}, "broken_bonds_angstrom": {"In99–O184": 2.86, "In101–O235": 2.86}}, {"eV_higher": 0.74, "net_spin_moment_mu_B": 0, "new_bonds_angstrom": {"As80–C263": 1.88, "As95–C263": 1.88, "C263–H264": 1.08}, "broken_bonds_angstrom": {"In101–O235": 2.7}}, {"eV_higher": 0.86, "net_spin_moment_mu_B": 0, "new_bonds_angstrom": {"As94–C263": 1.93, "As95–C263": 1.9, "Al143–O184": 2.08, "C263–H264": 1.09}, "broken_bonds_angstrom": {"In99–O184": 2.86, "In101–O235": 2.68}}]}}, "run_times": ["r²SCAN relaxation in our DFT code, 32 runs (262 to 263 atoms): 151 to 1,150 s each on 16 vCPUs (AMD EPYC, Intel Xeon, Intel Xeon 6975P-C).", "search of the defect's forms with the learned potential PET-MAD, 6 runs (262 to 263 atoms): 165 to 385 s each on 16 vCPUs (AMD EPYC, Intel Xeon).", "r²SCAN single point with a search for lower states in our DFT code, 4 runs (262 to 263 atoms): 114 to 402 s each on 32 vCPUs (AMD EPYC, AMD EPYC 9755, Intel Xeon).", "r²SCAN rough single points on the proposed forms in our DFT code, 15 runs (262 to 263 atoms): 176 to 371 s each on 16 vCPUs (AMD EPYC, AMD EPYC 9755, Intel Xeon, Intel Xeon 6975P-C).", "r²SCAN relaxation in our DFT code, 99 runs (262 to 263 atoms): 13 to 36 s each on one H100.", "relaxations with a learned potential, and not DFT, 25 runs (262 to 263 atoms): 6 to 19 s each on one shared H100.", "r²SCAN single point with a search for lower states in our DFT code, 14 runs (262 to 263 atoms): 15 to 41 s each on one H100.", "HSE06 relaxation in our DFT code, 6 runs (262 to 263 atoms): 295 to 912 s each on 32 vCPUs (AMD EPYC, AMD EPYC 9755, Intel Xeon).", "HSE06 single point with a search for lower states in our DFT code (262 atoms): 55 s on one H200.", "HSE06 relaxation in our DFT code, 18 runs (262 to 263 atoms): 21 to 66 s each on one H100.", "HSE06 single point with a search for lower states in our DFT code, 9 runs (262 to 263 atoms): 55 to 69 s each on one H100.", "HISS single point with a search for lower states in our DFT code, 10 runs (262 to 263 atoms): 71 to 75 s each on one H100.", "TASK single point with a search for lower states in our DFT code, 9 runs (262 to 263 atoms): 15 to 23 s each on one H100.", "TASK single point with a search for lower states in our DFT code (262 atoms): 143 s on 32 vCPUs (AMD EPYC).", "r²SCAN displacements of hydrogen in our DFT code (263 atoms): 1,423 s on 16 vCPUs (AMD EPYC 9755).", "HSE06 single point with a search for lower states in our DFT code, 3 runs (263 atoms): 969 to 1,308 s each on 60 vCPUs (AMD EPYC, Intel Xeon)."]}